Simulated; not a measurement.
{"formula": "RbPbInCl6", "space_group": "P-31c", "property": "spin–orbit splittings at the band edges", "method": {"name": "r²SCAN with spin–orbit coupling", "program": "dft", "known_error": "In our tests on 11 semiconductors with no atom heavier than tellurium, r²SCAN's split-off energies were typically 5% under the measured ones (in Carrier and Wei, arXiv:cond-mat/0403409), while its gaps are usually too narrow, and its spin splittings have had only one test against measurement (Sakano et al., arXiv:1205.3005)."}, "notes": ["The bands, and so the gap, were made self-consistent with spin–orbit coupling, with no atom moved.", "The crystal has an inversion, which with time reversal keeps every level twofold, so no band's spins are split.", "The remaining notes are on the crystal's structure and ground state.", "Without spin–orbit coupling, the gap in r²SCAN+rVV10 of a halide of Tl or Pb is typically about 10% too narrow."], "structure": {"cell": {"a": 7.176, "c": 13.138}, "sites": [["Rb", "2b", 0, 0, 0], ["Pb", "2c", "1/3", "2/3", 0.25], ["In", "2d", "2/3", "1/3", 0.25], ["Cl", "12i", 0.0377, 0.3907, 0.6372]], "relaxed_in": "r²SCAN+rVV10", "starting_structure": "a calculated one from the Alexandria database"}, "values": {"r²SCAN_gap_without_the_coupling_eV": 4.04, "r²SCAN_gap_with_the_coupling_eV": 4.02, "valence_top_at": "M", "conduction_bottom_at": "Γ", "valence_spin_splitting_meV": 0, "valence_spin_splitting_coefficient_α_eV_Å": 0, "conduction_spin_splitting_meV": 0, "conduction_spin_splitting_coefficient_α_eV_Å": 0}, "ground_state": {"method": "r²SCAN+rVV10", "program": "dft", "energy_above_hull_meV_per_atom": 47, "magnetic_order": "none"}, "notes_on_the_results": {"notes": ["Without the coupling, neither edge is a threefold level that lies clear of the other bands, so no split-off energy is given."]}, "run_times": {"this_property": ["r²SCAN single point, 2 runs (18 atoms): 13 s (32 k-points) and 18 s (75 k-points) on 4 vCPUs (Intel Xeon).", "r²SCAN single point with band energies (18 atoms, 32 k-points, bands at 25 k-points): 12 s on 16 vCPUs (Intel Xeon).", "r²SCAN single point with band energies (18 atoms, 32 k-points, bands at 10 k-points): 21 s on 4 vCPUs (Intel Xeon).", "r²SCAN+SOC single point with band energies (18 atoms, 32 k-points, with a search for the band edges over many further k-points): 27 s on 16 vCPUs (Intel Xeon).", "Together these used 14 vCPU-minutes."]}}